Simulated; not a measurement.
{"title": "Electromigration barriers: the Al vacancy on RhAl(111)", "crystal": {"formula": "RhAl", "structure": "CsCl type", "space group": "Pm-3m (221)", "r²SCAN conventional cell's edges in Å, and its angles": [2.978, 2.978, 2.978, 90.0, 90.0, 90.0]}, "face": "An ideal cut, bare and relaxed, with no search for a reconstruction or segregation. It has Al outermost. Of this plane's 2 ideal cuts it's the lowest in r²SCAN, at the exact composition. Those cuts are all between whole layers. A face with only part of its top layer wasn't among them, and can be lower.", "method": "Plane-wave PAW DFT, in a periodic slab of 99 atoms, 8.5 Å thick, with its lowest layers held, about 15 Å of vacuum and a dipole correction, at the perfect crystal's lattice at 0 K, with no spin–orbit coupling or zero-point energy. The learned potential PET-MAD proposed the starting structures, and gives none of the values. Structures and vibrations are r²SCAN's, without spin, with 0.25 eV of Gaussian smearing and k-points about 0.25 Å⁻¹ apart. Energies are single points on an interpolated mesh that is twice as fine, extrapolated from 0.15 eV of smearing to none, each with a search for lower electronic and magnetic states at 0.29 Å⁻¹. PBEsol and RPBE take those structures, scaled to their own volumes of the crystal. The smooth cutoff's middle is 450 eV in r²SCAN and 360 eV in the others.", "lab_check": "This method missed its lab check. The main method differed from 11 measured barriers of a metal's own adatom, on faces of Al, Cu, Ir, Rh and W, by 22% on average (9 too high), and gave no value for 1 more. Our limit for passing is 20%. Vacancies, formation energies and compounds' faces are unchecked.", "our_tests": "In r²SCAN, on pure metals, larger slabs moved 47 defects' easiest barriers on average by 5% of their mean size (0.29 eV at most, and 8 by over 10%), their formation energies by 10% (0.22 eV, and 22), and 39 activation energies by 4% (0.28 eV, and 7). Denser k-points moved barriers and activation energies by under 1% on average, and δD's prefactor by up to twofold. Compounds' faces weren't tested so. A search can miss a lower form or route. ", "about": "As this defect travels it carries 1 Al atom the other way. A migration barrier is the highest saddle of the lowest route found on which the defect advances without end, over the lowest form that has the same atoms, which needn't lie on that route. How much it carries depends on its number too, so the activation energy adds its formation energy, with atoms taken from or given to the bulk. That is an effective energy at 300 °C, with the chemical potentials that the bulk's single defects set at the exact composition. δD is its number per area in equilibrium, with its vibrations' entropy, times its diffusion coefficient and an atom's volume, on a terrace with no steps or thermal expansion. Neither δD nor the activation energy is given where it forms for under 0.15 eV in this slab, since a face with so cheap a defect wouldn't stay as it was cut. Rates are from classical harmonic transition-state theory, with the forms in equilibrium with each other, and are poor for barriers under about 0.15 eV. All methods use r²SCAN's vibrations of all the free atoms, in which any mode under 1.0 THz counts as that, but for a saddle's unstable one. Diffusion is that of a walk on the listed hops. A hop with no prefactor of its own takes that of r²SCAN's limiting one, and a form with no vibrations of its own takes the entropy of r²SCAN's lowest. The walk's count of parallel paths can be threefold off. The temperatures stand for a working chip, an accelerated test and the hottest step in making its wiring, at zero pressure. The current's force isn't calculated here. Lengths are in Å, volumes in Å³, charges in e and moments in μB. Bader charges are rough, and are left out where the program found their basins unstable.", "search": {"about": "The potential tried hops of near atoms of either element into an empty site, and of two in a chain where one alone fell back. The defect had to stay within about 5 Å across, with at most three further misplaced atoms or empty sites, and no deeper than 1.6 Å. It sought no saddle over 7 eV. r²SCAN screened the likely hops by single points, and refined the lowest routes by climbing-image elastic bands.", "on the potential": {"forms": 5, "elastic bands": 15}, "in r²SCAN": {"single points": 5, "relaxations": 1, "elastic bands": 2}}, "effective formation energy of its lowest form, eV": {"r²SCAN": 0.6, "PBEsol": 0.7}, "supercell": [[12.6369, 0.0, 0.0], [6.3184, 10.9439, 0.0], [0.0, 0.0, 24.0]], "top layers of the clean face, in r²SCAN": {"Al": {"mean Bader charge": 1.73}, "Rh": {"mean Bader charge": -2.71}}, "forms, with energies over each method's lowest": [{"form": 1, "energy, eV": {"r²SCAN": 0.0, "PBEsol": 0.0, "RPBE": 0.0}, "in r²SCAN": {"parts": [{"part": "Al vacancy", "site's depth under the top": 0.0, "neighbours": {"Rh": "1 at 2.48, 3 at 2.64", "Al": "3 at 2.84"}, "neighbours in the perfect cell": {"Rh": "1 at 2.54, 3 at 2.58", "Al": "3 at 2.87"}, "neighbours' mean Bader charges": {"Rh": -2.09, "Al": 1.92}}], "structure": {"elements, in order": "Al27Rh18Al26Rh27", "positions": [[0.0, 0.0, 6.5], [4.2123, 2.432, 8.2197], [2.1061, 1.216, 9.9393], [2.1061, 3.648, 6.5], [6.3184, 6.0799, 8.2197], [4.2123, 4.8639, 9.9393], [4.2123, 7.2959, 6.5], [8.4246, 9.7279, 8.2197], [6.3184, 8.5119, 9.9393], [4.2123, 0.0, 6.5], [8.4246, 2.432, 8.2197], [6.3184, 1.216, 9.9393], [6.3184, 3.648, 6.5], [10.5307, 6.0799, 8.2197], [8.4246, 4.8639, 9.9393], [8.4246, 7.2959, 6.5], [12.6369, 9.7279, 8.2197], [10.5307, 8.5119, 9.9393], [8.4246, 0.0, 6.5], [12.6369, 2.432, 8.2197], [10.5307, 1.216, 9.9393], [10.5307, 3.648, 6.5], [14.743, 6.0799, 8.2197], [12.6369, 4.8639, 9.9393], [12.6369, 7.2959, 6.5], [16.8492, 9.7279, 8.2197], [14.743, 8.5119, 9.9393], [2.1061, 1.216, 7.3598], [0.0, 0.0, 9.0795], [4.2123, 4.8639, 7.3598], [2.1061, 3.648, 9.0795], [6.3184, 8.5119, 7.3598], [4.2123, 7.2959, 9.0795], [6.3184, 1.216, 7.3598], [4.2123, 0.0, 9.0795], [8.4246, 4.8639, 7.3598], [6.3184, 3.648, 9.0795], [10.5307, 8.5119, 7.3598], [8.4246, 7.2959, 9.0795], [10.5307, 1.216, 7.3598], [8.4246, 0.0, 9.0795], [12.6369, 4.8639, 7.3598], [10.5307, 3.648, 9.0795], [14.743, 8.5119, 7.3598], [12.6369, 7.2959, 9.0795], [0.0102, 0.0058, 11.6639], [4.1755, 2.4108, 13.4682], [2.1059, 3.6361, 11.6639], [6.3302, 6.0729, 13.4739], [4.2614, 4.9391, 14.9839], [4.2072, 7.2987, 11.6526], [8.4243, 9.7701, 13.4683], [6.2778, 8.4316, 14.9838], [4.202, 0.0059, 11.6638], [8.4244, 2.4457, 13.4739], [6.4079, 1.221, 14.9838], [6.3107, 3.6435, 11.6678], [10.5184, 6.073, 13.4736], [8.4243, 4.8638, 15.02], [8.4245, 7.3047, 11.6678], [12.6349, 9.7288, 13.4755], [10.5709, 8.4315, 14.9836], [8.4245, -0.0058, 11.6525], [12.6733, 2.4108, 13.4683], [10.4409, 1.2212, 14.9838], [10.5382, 3.6435, 11.6677], [14.7429, 6.0777, 13.4754], [12.5873, 4.9389, 14.9836], [12.6418, 7.2989, 11.6526], [16.8508, 9.7289, 13.4755], [14.7427, 8.5118, 15.0154], [4.2141, 2.4331, 10.7941], [2.106, 1.216, 12.5217], [-0.0562, -0.0323, 14.1386], [6.3216, 6.078, 10.8049], [4.2183, 4.8664, 12.4588], [2.106, 3.7125, 14.1386], [8.4245, 9.7257, 10.7942], [6.3192, 8.5052, 12.4588], [4.2034, 7.3008, 14.1475], [8.4245, 2.4357, 10.8048], [6.3237, 1.22, 12.4587], [4.2681, -0.0325, 14.1383], [10.5274, 6.0781, 10.8049], [8.4244, 4.8638, 12.4764], [6.2979, 3.6361, 14.1782], [12.6327, 9.7303, 10.7964], [10.5297, 8.5053, 12.4587], [8.4244, 7.3193, 14.178], [12.6349, 2.433, 10.7942], [10.5253, 1.2201, 12.4587], [8.4244, -0.01, 14.1475], [14.743, 6.0751, 10.7965], [12.6305, 4.8665, 12.4587], [10.5508, 3.6363, 14.1779], [16.8532, 9.7302, 10.7965], [14.7429, 8.5118, 12.4613], [12.6452, 7.3007, 14.1474]]}}}], "hops, with energies likewise": [{"hop": 1, "from form": 1, "to form": 1, "moves": ["Al goes 4.39 Å, from Al's site to Al's site"], "saddle, eV": {"r²SCAN": 1.44, "PBEsol": 1.48, "RPBE": 1.27}, "r²SCAN Vineyard prefactor from form 1, THz": 20.0}], "directions": {"in any direction": {"the hops in one period of r²SCAN's route, each in some orientation and sense": [1], "limiting hop": {"r²SCAN": 1, "PBEsol": 1, "RPBE": 1}, "migration barrier, eV": {"r²SCAN": 1.44, "PBEsol": 1.48, "RPBE": 1.27, "spread": "0.20 eV, or 15% of their mean size"}, "activation energy, with its formation, eV": {"r²SCAN": 2.03, "PBEsol": 2.18, "RPBE": 1.72, "spread": "0.45 eV, or 23% of their mean size"}, "rates": {"r²SCAN unstable mode, i THz": 0.5, "r²SCAN Vineyard prefactor from form 1, in the fixed cell, THz": 20.0, "log10 of the passages over one such saddle each way, per second, over the number of defects in the lowest form": {"100 °C": {"r²SCAN": -6.1, "PBEsol": -6.7, "RPBE": -3.9, "spread": 2.8}, "300 °C": {"r²SCAN": 0.7, "PBEsol": 0.3, "RPBE": 2.1, "spread": 1.8}, "400 °C": {"r²SCAN": 2.5, "PBEsol": 2.2, "RPBE": 3.8, "spread": 1.6}}}, "log10 of the defect's own diffusion coefficient at 300 °C, in cm²/s": {"r²SCAN": -13.9, "PBEsol": -14.3, "RPBE": -12.5}, "log10 of δD, in cm³/s": {"100 °C": {"r²SCAN": -36.9, "PBEsol": -38.8, "RPBE": -32.7, "spread": 6.1}, "300 °C": {"r²SCAN": -27.3, "PBEsol": -28.6, "RPBE": -24.6, "spread": 4.0}, "400 °C": {"r²SCAN": -24.6, "PBEsol": -25.7, "RPBE": -22.3, "spread": 3.4}}, "limiting saddle, in r²SCAN": {"moving atoms": [{"element": "Al", "off the straight line": 1.3, "neighbours": {"Al": "1 at 2.47, 1 at 2.70", "Rh": "1 at 2.68, 2 at 2.77"}, "Bader charge": 0.75}], "structure": {"elements, in order": "Al27Rh18Al26Rh27", "positions": [[0.0, 0.0, 6.5], [4.2123, 2.432, 8.2197], [2.1061, 1.216, 9.9393], [2.1061, 3.648, 6.5], [6.3184, 6.0799, 8.2197], [4.2123, 4.8639, 9.9393], [4.2123, 7.2959, 6.5], [8.4246, 9.7279, 8.2197], [6.3184, 8.5119, 9.9393], [4.2123, 0.0, 6.5], [8.4246, 2.432, 8.2197], [6.3184, 1.216, 9.9393], [6.3184, 3.648, 6.5], [10.5307, 6.0799, 8.2197], [8.4246, 4.8639, 9.9393], [8.4246, 7.2959, 6.5], [12.6369, 9.7279, 8.2197], [10.5307, 8.5119, 9.9393], [8.4246, 0.0, 6.5], [12.6369, 2.432, 8.2197], [10.5307, 1.216, 9.9393], [10.5307, 3.648, 6.5], [14.743, 6.0799, 8.2197], [12.6369, 4.8639, 9.9393], [12.6369, 7.2959, 6.5], [16.8492, 9.7279, 8.2197], [14.743, 8.5119, 9.9393], [2.1061, 1.216, 7.3598], [0.0, 0.0, 9.0795], [4.2123, 4.8639, 7.3598], [2.1061, 3.648, 9.0795], [6.3184, 8.5119, 7.3598], [4.2123, 7.2959, 9.0795], [6.3184, 1.216, 7.3598], [4.2123, 0.0, 9.0795], [8.4246, 4.8639, 7.3598], [6.3184, 3.648, 9.0795], [10.5307, 8.5119, 7.3598], [8.4246, 7.2959, 9.0795], [10.5307, 1.216, 7.3598], [8.4246, 0.0, 9.0795], [12.6369, 4.8639, 7.3598], [10.5307, 3.648, 9.0795], [14.743, 8.5119, 7.3598], [12.6369, 7.2959, 9.0795], [-0.0073, 0.0044, 11.6534], [4.1904, 2.4446, 13.1457], [2.1045, 3.6489, 11.6767], [6.29, 6.0383, 13.4783], [4.1423, 2.4727, 15.619], [4.2049, 7.3, 11.6534], [8.4464, 9.7733, 13.4783], [6.3298, 8.5054, 14.946], [4.2034, -0.0083, 11.6824], [8.377, 2.4602, 13.5027], [6.4261, 1.1539, 15.0491], [6.3212, 3.6599, 11.6823], [10.5312, 6.0797, 13.5039], [8.4508, 4.8364, 15.0067], [8.4235, 7.2966, 11.679], [12.5887, 9.7551, 13.5027], [10.5677, 8.503, 15.0067], [8.4296, -0.0029, 11.6462], [12.7065, 2.4328, 13.4728], [10.4256, 1.2297, 14.9803], [10.5369, 3.6426, 11.669], [14.7771, 6.0192, 13.4729], [12.6069, 4.8813, 14.991], [12.6446, 7.2933, 11.669], [16.8533, 9.7255, 13.4656], [14.6786, 8.5961, 14.9803], [4.2138, 2.4311, 10.7237], [2.092, 1.1948, 12.4736], [-0.0467, -0.0142, 14.1281], [6.3289, 6.0848, 10.8013], [4.2236, 4.8868, 12.4736], [2.1736, 3.609, 14.2048], [8.4256, 9.7164, 10.8013], [6.3257, 8.5077, 12.4586], [4.2012, 7.3435, 14.1281], [8.4238, 2.4391, 10.8085], [6.3194, 1.2155, 12.4529], [4.2263, 0.0853, 14.2197], [10.5314, 6.0796, 10.8168], [8.426, 4.8668, 12.483], [6.2516, 3.5932, 14.2196], [12.6303, 9.725, 10.8085], [10.529, 8.5093, 12.483], [8.4137, 7.3022, 14.1982], [12.6341, 2.4366, 10.7958], [10.5255, 1.2237, 12.4623], [8.4232, 0.0008, 14.131], [14.7376, 6.08, 10.7958], [12.6479, 4.8576, 12.475], [10.5514, 3.6304, 14.1745], [16.8516, 9.7265, 10.796], [14.7338, 8.5126, 12.4623], [12.6625, 7.2868, 14.1745]]}}}}, "for reference, copper's vacancy on (111), calculated alike": {"migration barrier, eV": {"r²SCAN": 0.74, "PBEsol": 0.75, "RPBE": 0.63}, "activation energy, with its formation, eV": {"r²SCAN": 1.61, "PBEsol": 1.68, "RPBE": 1.35}}, "doubts": ["Some of these results are doubtful; see the notes after them."], "notes_on_the_results": {"doubts": ["In r²SCAN the Al adatom on (111) forms for under 0.15 eV, so in equilibrium this face wouldn't stay as it was cut."]}, "run_times": ["r²SCAN relaxation of the crystal, and its stresses in each functional, in the DFT code (2 atoms): 15 s on 16 vCPUs (AMD EPYC).", "r²SCAN relaxation of the clean face in the DFT code (11 atoms): 6 s on 16 vCPUs (AMD EPYC).", "r²SCAN relaxation, 2 runs (98 to 99 atoms): 18 to 33 s each on 16 vCPUs (AMD EPYC).", "r²SCAN single point, with a search for lower electronic states, in the DFT code, 3 runs (98 to 99 atoms): 329 to 524 s each on 16 vCPUs (AMD EPYC, Intel Xeon 6975P-C).", "PBEsol single point, with a search for lower electronic states, in the DFT code, 3 runs (98 to 99 atoms): 116 to 237 s each on 16 vCPUs (AMD EPYC, AMD EPYC 9R45, Intel Xeon).", "RPBE single point, with a search for lower electronic states, in the DFT code, 3 runs (98 to 99 atoms): 117 to 185 s each on 16 vCPUs (AMD EPYC, AMD EPYC 9R45, Intel Xeon 6975P-C).", "r²SCAN vibrations in the DFT code (99 atoms): 776 s on 16 vCPUs (Intel Xeon).", "search for forms and paths on a learned potential (98 atoms): 208 s on 16 vCPUs (AMD EPYC).", "r²SCAN single points on proposed structures in the DFT code (98 atoms): 210 s on 16 vCPUs (Intel Xeon 6975P-C).", "r²SCAN climbing-image elastic band in the DFT code, 2 runs (98 atoms): 407 to 1,272 s each on 16 vCPUs (AMD EPYC, Intel Xeon).", "r²SCAN vibrations, for some of the atoms, in the DFT code, 5 runs (98 atoms): 1,860 to 5,849 s each on 16 vCPUs (AMD EPYC 9755, Intel Xeon, Intel Xeon 6975P-C, Intel Xeon Platinum 8259CL)."]}